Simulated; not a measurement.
{"formula": "SrCoZnP", "space_group": "P4/nmm", "property": "magnetic ground state among collinear orders", "method": {"name": "r²SCAN+rVV10", "program": "dft", "known_error": "On metals of V to Ni other than oxides and halides in our tests, it told rightly whether a magnet has a net moment or is an antiferromagnet in 82 of 96, made strong magnets' net moments 14% too large on average, and gave moments to 13 of 22 that have no magnetic order. Its competing phases and elements may have used any of our builds. Put on one zero, their energies agreed within 0.13 meV per atom in nine of ten, but about one magnetic run in fifty ended in another state."}, "notes": ["The moments are spins alone, and a site's is that within a sphere whose radius is about 0.4 of its atom's shortest bond.", "The polarisation is averaged over about 0.1 eV.", "Moments that are too large can reverse the polarisation's sign, as they do in iron.", "r²SCAN puts the magnetic metals Cr, Fe and Co too low in energy beside many of their compounds, so one that has been made can seem unstable, most of all where that element is among its competing phases.", "In our tests, without rVV10, r²SCAN made most magnetic metals' net moments too large, a few by over half. A weak moment can be several times too large, and even a large one may not be real."], "caution": "Some of these results are doubtful; see the notes after them.", "structure": {"origin_choice": 2, "cell": {"a": 3.767, "c": 11.125}, "sites": [["Sr", "2c", 0.25, 0.25, 0.2434], ["Co", "2a", 0.75, 0.25, 0], ["Zn", "2b", 0.75, 0.25, 0.5], ["P", "2c", 0.25, 0.25, 0.8978]], "relaxed_in": "r²SCAN+rVV10", "starting_structure": "a calculated one from the Alexandria database"}, "values": {"magnetic_order": "ferromagnetic", "kind_of_order_is_decided_in_this_method": false, "net_moment_μB_per_formula_unit": 0.49, "magnetisation_T": 0.073, "site_moments_μB": {"Co": 0.54}, "spin_polarisation_at_fermi_level_percent": 30, "list_of_orders": [{"order": "parallel spins", "energy_meV_per_magnetic_atom": 0}, {"order": "spins opposed in none of the Co–Co pairs at 2.66 Å and all at 11.13 Å", "energy_meV_per_magnetic_atom": 1.3}, {"order": "spins opposed in half of the Co–Co pairs at 2.66 Å and none at 11.13 Å", "energy_meV_per_magnetic_atom": 29}, {"order": "spins opposed in half of the Co–Co pairs at 2.66 Å and all at 11.13 Å", "energy_meV_per_magnetic_atom": 29}]}, "ground_state": {"method": "r²SCAN+rVV10", "program": "dft", "energy_above_hull_meV_per_atom": 142}, "notes_on_the_results": {"notes": ["By their coarse meshes of k-points, the list's energies can be several meV off.", "The magnetic order is undecided, since the lowest states are too close to rank with confidence. One of them has opposed spins and no net moment, and the values are for another.", "This is the lowest state found from 12 collinear starts. The list's distances and energies, per Co, are from rougher runs with fewer k-points, on the structure relaxed from parallel spins. With the full k-points, and relaxed only where that promised a gain, the best other state lies 0.4 meV per Co higher. The list leaves out further states, from +34 up."]}}